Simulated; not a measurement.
{"formula": "La3CoWO6S3", "space_group": "P6_3/m", "property": "point defect", "of": {"defect": "Zr on La's site"}, "method": {"name": "r²SCAN supercell at one k-point, searched from several starting structures in PBEsol, relaxed in VASP, given its energies by single points in our DFT code, corrected for its size, and set against HSE06's band edges", "program": "VASP 6.6.1 for the supercells' structures, with our DFT code for their energies, our DFT code for the band edges and the permittivity, and pydefect 0.10.1 for the correction", "known_error": "Twenty donors' levels were 0.15 eV from measured ones on average, but the seven deeper than 0.1 eV were 0.4 off and the worst 1.4; formation energies were 0.5 eV off for Schottky and Frenkel pairs, nearly all in halides, and a like calculation of neutral oxygen vacancies was 0.8 eV off. All those tests but the oxygen vacancies' had VASP's energies for the supercells, and not our DFT code's. The cells weren't relaxed again in our DFT code, which would usually change the energies only slightly."}, "notes": ["Charges from +1 to −1 were calculated, in a supercell of 84 atoms whose images lie 10.9 Å apart. There, at one mean-value k-point, away from Γ, VASP relaxed ten defect structures with PBEsol, and then, with r²SCAN, the best at each charge that the defect held. A relaxation stops, often at its first step in the second functional, once it is predicted to gain under 4 meV more in the first or 8 meV in the second, and that gain is counted. One that runs out of steps may have up to 50 meV left. The size correction (after Kumagai and Oba) uses a static permittivity of 22 to 25 by axis.", "O₂ is taken as no richer than at 1000 K and 1 bar, and all else is at 0 K.", "Only the nearest neighbours are listed, so longer bonds may be left out. The host's Co may turn high-spin beside a defect, which wasn't sought, so lower states may have been missed. HSE06 may make the gap of a non-magnetic compound of Co far too wide, as it does pyrite's by over 1 eV, so levels may lie nearer one edge or both than is given. The edges' error also passes into the formation energies of charged states, and of those with a shallow or localised carrier.", "The remaining notes are on the crystal's structure and ground state.", "The gap in r²SCAN is typically 20 to 30% too narrow, by our tests."], "caution": "Some of these results are doubtful; see the notes after them.", "structure": {"cell": {"a": 9.385, "c": 5.539}, "sites": [["La", "6h", 0.4055, 0.09, 0.25], ["Co", "2b", 0, 0, 0], ["W", "2c", "1/3", "2/3", 0.25], ["O", "12i", 0.1626, 0.5265, 0.0259], ["S", "6h", 0.0441, 0.8318, 0.25]], "relaxed_in": "r²SCAN", "starting_structure": "a calculated one from the Alexandria database"}, "values": {"host_band_gap_eV": 1.98, "stable_charges": [1, 0], "further_charges_may_be_stable": true, "transition_levels": [{"charges": "+1/0", "above_valence_band_eV": null, "below_conduction_band_eV": null}], "formation_energy_with_fermi_level_at_valence_band_top_eV": {"+1": 0.8, "0": null}, "formation_energy_with_fermi_level_in_mid_gap_eV": 1.79, "growth_for_these_energies": {"favours_the_defect": "most", "chemical_potentials_from_elements_at_0_K_eV": {"Zr": -4.92, "La": -4.99}, "in_equilibrium_with": ["solid WS₂ from the Materials Project", "solid CoS from our own calculations", "solid ZrO₂ from the Materials Project"]}, "unpaired_electrons": {"+1": 0, "0": 1}}, "ground_state": {"method": "r²SCAN", "program": "our DFT code", "energy_above_hull_meV_per_atom": 0, "magnetic_order": "none"}, "notes_on_the_results": {"notes": ["Aligned by the mean electrostatic potential, HSE06's valence-band top lies 0.27 eV below r²SCAN's, and its conduction-band bottom 0.44 eV above r²SCAN's, whose gap is 1.26 eV with the supercell's settings. These values leave out spin–orbit coupling, which hardly changes the ground state's gap. Unless it is said below, a deep level stays put while those edges move, so its depth changes by that edge's shift.", "The formation energies and levels are from single points in our DFT code with r²SCAN, at the same k-point, on the structures that VASP relaxed: the perfect cell's and the defect's at a charge of +1, and also as the trapped electron distorts it. The elements' energies are our DFT code's too, as the chemical potentials are. The structures, the spins, the orbitals that decide which states count and the relaxation that follows a capture are VASP's. So are r²SCAN's own gap and band edges above.", "It isn't known whether the defect can turn negative.", "At a charge of +1, it has 4 O at 2.08 to 2.13 Å and 4 S at 2.84 to 3.36 Å, where La had 6 O at 2.45 to 2.70 Å and 4 S at 2.97 to 3.22 Å (of which 2 O are now 3.23 to 3.28 Å away), and lies 0.4 Å off the site. At a charge of 0 the defect has the localised electron. 43% of its orbital is on one Co, with 22% in all on two more Co and 6% on one S nearby. The first Co's 6 bonds to S, of 2.25 to 2.32 Å, change by between −0.01 and +0.13 Å.", "The following capture's numbers are only for information, and aren't settled, since the energy of one of its two charges isn't. At a charge of 0 the defect can capture a hole from the valence-band top, which frees 1.49 eV. The atoms then move, by 1.6 amu^½ Å in mass-weighted distance, and give 0.35 eV to phonons, so the emission peaks at 1.13 eV. Of that relaxation, 0.16 eV is the correction for the cell's size, mostly for the ions' polarisation beyond it. The motion and its forces are only those within the cell. By the forces that set off that motion, the phonons' mean energy is 33 meV, and so the Huang–Rhys factor is 11. That makes the band 0.25 eV wide at half its height in the cold, and 0.34 eV at 300 K. The two states' parabolas cross 0.91 eV up, which is the classical barrier to capture without light. Any error in HSE06's gap passes into these energies.", "Where Zr has a partly filled d or f shell, its levels are less sure, since r²SCAN misplaces such a shell. At a charge of −1 the extra electrons spread widely from each of the search's usual starting structures that settled in PBEsol, whose conduction band lies too low. So four distorted starting structures were relaxed again at a k-point where that band lies 0.09 eV higher. None gave a settled structure with those electrons localised in the gap. A DX centre isn't ruled out.", "At a charge of 0 the electron is loosely trapped. In our tests such ones came out up to 1.1 eV deeper than in HSE06, so that charge's energy and levels aren't settled.", "These numbers aren't settled, and are only for information. With the Fermi level at the valence-band top, the formation energy came out at 2.29 eV at a charge of 0. A localised carrier's energy is from an orbital of the distorted cell without it, and moves with its band edge from r²SCAN to HSE06. Counted from the valence-band top, the runs put the level (+1/0) at 1.49 eV."]}, "run_times": {"this_property": ["Our DFT code, HSE06 single point with band energies (28 atoms, 45 k-points, bands at 3 k-points): 6.4 min on 16 vCPUs (AMD EPYC).", "Our DFT code, r²SCAN single point with band energies (28 atoms, 54 k-points, bands at 4 k-points): 25 s on 4 vCPUs (AMD EPYC).", "Our DFT code, r²SCAN DFPT Γ-point phonons, permittivity and Born charges with their ground state (28 atoms, 96 k-points, further k-points of its own for the field's response): 2.5 min on 16 vCPUs (AMD EPYC).", "pydefect, finite-size charge corrections, 17 runs: 2 to 5 s each on 4 vCPUs, summing to 47 s.", "Our DFT code, r²SCAN single point, 3 runs (84 atoms, 1 k-point): from 36 s to 42 s (charged cell) on 4 vCPUs (Intel Xeon), summing to 2.0 min.", "Our DFT code, r²SCAN single point with band energies (28 atoms, 54 k-points, bands at 13 k-points): 1.8 min on 4 vCPUs (Intel Xeon).", "Its runs, timed or not, include those on the perfect crystal, and any on an element, but not those behind its hull of competing phases."]}}